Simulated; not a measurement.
{"formula": "V6O13", "space_group": "C2/m", "property": "the elastic constants, and the bulk, shear and Young's moduli", "method": {"name": "small strains, starting from the crystal as relaxed in rev-vdW-DF2", "program": "VASP 6.6.1", "run_in": "rev-vdW-DF2", "as_run": ["VASP strained the relaxed crystal, in rev-vdW-DF2."], "in_general": "The cell is strained slightly along each independent direction, its atoms are relaxed, and the elastic constants are read from the stresses, in the ground state's own method and magnetic order. The moduli are Hill's means for a dense polycrystal at 0 K. They say how a perfect crystal gives at first, and nothing of when it yields or breaks. Our DFT code, VASP or ABINIT gives the forces and stresses, and our own scripts fit the constants to them. Outside our DFT code they also relax the atoms, and they correct VASP's stress for its cutoff.", "caveats": ["The ground state's runs didn't search the filling of the open d or f shell, so a state of lower energy, perhaps with a gap, may have been missed."]}, "notes": ["VASP strained the relaxed crystal, in rev-vdW-DF2."], "structure": {"cell": {"a": 11.874, "b": 3.673, "c": 10.132, "beta": 100.73}, "sites": [["V", "4i", 0.0887, 0, 0.6366], ["V", "4i", 0.1472, 0, -0.0028], ["V", "4i", 0.2096, 0, 0.3625], ["O", "2a", 0, 0, 0], ["O", "4i", 0.0643, 0, 0.4082], ["O", "4i", 0.1143, 0, 0.8042], ["O", "4i", 0.1769, 0, 0.1974], ["O", "4i", 0.2537, 0, 0.5951], ["O", "4i", 0.3207, 0, 0.9992], ["O", "4i", 0.3796, 0, 0.3863]], "relaxed_in": "rev-vdW-DF2", "starting_structure": "a measured one from the Crystallography Open Database"}, "values": {"bulk_modulus_in_GPa": null, "shear_modulus_in_GPa": null, "Young's_modulus_in_GPa": null}, "notes_on_the_results": {"notes": ["Stiffness: no result. A strained cell's calculation didn't finish."]}, "run_times": {"this_calculation": ["The learned potential PET-OMat, finite-difference Hessian to precondition DFT's relaxation, 5 runs (38 atoms): 18 to 19 s each on 4 vCPUs (AMD EPYC), summing to 91 s.", "VASP, rev-vdW-DF2 relaxation in a fixed cell for the elastic constants, unfinished (38 atoms, 12×12×12 k-mesh, spin-polarised): 39 s on 32 vCPUs (AMD EPYC).", "Together these used 27 vCPU-minutes."]}}